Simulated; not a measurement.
{"formula": "K2CuFe(CN)6", "space_group": "C2/m", "property": "band gap", "method": {"name": "HSE06, without phonons or spin–orbit coupling", "program": "dft", "known_error": "In our tests on 44 magnetic insulators of 3d metals, HSE06 missed the measured gap, mostly an edge of absorption, by 0.7 eV on average, and was usually too wide."}, "notes": ["The least direct gap is taken within one spin.", "If this gap lies between the filled and the empty d levels of Fe, HSE06 may overstate it, since in pyrite it sets such levels over 1 eV farther apart than GW does (Zhang and Jiang, 2021, Front. Chem. 9, 747972).", "Excitations within a partly filled d shell can absorb light far below this gap.", "Coordinates of k are in the reciprocal axes of the conventional cell.", "The remaining notes are on the crystal's structure and ground state.", "r²SCAN can choose the wrong magnetic order, or give one to a crystal that really has none."], "caution": "The crystal's structure or ground state is in some doubt; see the notes after the results.", "values": {"band_gap_eV": 3.18, "gap_type": "between opposite spins", "valence_top_at": "zone-boundary point k = (1, 0, 0)", "conduction_bottom_at": "zone-boundary point k = (1, 0, −0.5)", "least_direct_gap_eV": 3.24, "least_direct_gap_at": "zone-boundary point k = (1, 0, 0)", "sizes_of_the_largest_moments_within_atomic_spheres_μB": {"Cu": 0.77}}, "structure": {"cell": {"a": 12.306, "b": 6.906, "c": 6.903, "beta": 121.57}, "sites": [["K", "4i", 0.2526, 0, 0.7827], ["Cu", "2a", 0, 0, 0], ["Fe", "2d", 0, 0.5, 0.5], ["C", "4i", 0.3248, 0, 0.4026], ["C", "8j", 0.0308, 0.3123, 0.7181], ["N", "4i", 0.2168, 0, 0.3436], ["N", "8j", 0.053, 0.2014, 0.8623]], "relaxed_in": "r²SCAN", "starting_structure": "a calculated one from the Materials Project"}, "ground_state": {"method": "r²SCAN", "program": "dft", "energy_above_hull_meV_per_atom": 158, "band_gap_eV": 1.13, "magnetic_order": "ferromagnetic", "kind_of_order_is_decided_in_this_method": false}, "notes_on_the_results": {"notes": ["The valence top is in the majority spin, and the conduction bottom in the other.", "The remaining notes are on the crystal's structure and ground state.", "The crystal's relaxation moved far from the starting structure.", "The crystal's relaxation began in space group P-1 with 16 atoms in the primitive cell, and ended within 0.03 Å of the higher symmetry of space group C2/m.", "The magnetic order is undecided, since the lowest states are too close to rank with confidence.", "The gap depends on the order: in r²SCAN and on the same k-points, another state, with opposed spins and no net moment, has a gap that is 0.07 eV wider."]}, "run_times": {"this_property": ["HSE06 single point with band energies (16 atoms, 3×3×3 k-mesh, bands at 7 k-points, spin-polarised): 45 s on 16 vCPUs (AMD EPYC)."]}}